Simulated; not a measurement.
{"formula": "IrVTe4", "space_group": "Cm", "property": "relaxed structure and formation energy", "method": {"name": "r²SCAN+rVV10", "program": "dft", "known_error": "On layered crystals in our tests, it missed measured formation enthalpies by 0.08 eV per atom and volumes by 1.9% on average. Its competing phases and elements may have used one too. Put on one zero, their energies agreed within 0.13 meV per atom in nine of ten, but about one magnetic run in fifty ended in another state."}, "notes": ["A learned potential took the relaxation's first steps, and DFT finished it. No distortion of lower symmetry was looked for, except any that an order of spins or orbitals brings, so the crystal may be unstable against one.", "The values with spin–orbit coupling rest on a further run, with no atom moved and the spins started along c. All the others leave it out.", "The hull is built from a list of measured and predicted phases of these elements, in the same method. Most of those were relaxed by a learned potential and then loosely by DFT, which in a few left the potential's cell as it was.", "In our tests the cohesive energies of 22 transition metals missed by 0.4 eV per atom on average, and a compound carries its elements' errors in proportion.", "The states at the Fermi level are averaged over about 0.1 eV.", "A label such as Te1 counts that element's sites, in the structure's order.", "The formation energy is relative to fcc Ir, bcc V and trigonal Te.", "r²SCAN+rVV10 can give a metal moments that are too large, or that the real one lacks, and can choose the wrong order."], "structure": {"cell": {"a": 13.589, "b": 3.854, "c": 6.26, "beta": 112.44}, "sites": [["Ir", "2a", 0, 0, 0], ["V", "2a", 0.4869, 0, 0.5936], ["Te", "2a", 0.0985, 0, 0.4654], ["Te", "2a", 0.3926, 0, 0.111], ["Te", "2a", 0.6373, 0, 0.9942], ["Te", "2a", 0.8488, 0, 0.5805]], "relaxed_in": "r²SCAN+rVV10", "before_relaxation": {"source": "a calculated one from the Alexandria database", "space_group": "Cm", "cell": {"a": 13.829, "b": 3.781, "c": 6.222, "beta": 102.68}, "sites": [["Ir", "2a", 0, 0, 0], ["V", "2a", 0.4907, 0, 0.6123], ["Te", "2a", 0.0972, 0, 0.4331], ["Te", "2a", 0.3998, 0, 0.1623], ["Te", "2a", 0.6335, 0, 0.9505], ["Te", "2a", 0.855, 0, 0.637]]}}, "values": {"formation_energy_eV_per_atom": -0.379, "energy_above_hull_meV_per_atom": 64, "cohesive_energy_eV_per_atom": 4.14, "band_gap_eV": 0.0, "states_at_fermi_level_per_eV_per_atom": 0.49, "unenhanced_sommerfeld_coefficient_mJ_per_K2_per_mol_of_atoms": 1.15, "density_g_per_cm3": 8.26, "volume_Å3_per_atom": 25.25, "magnetic_order": "antiferromagnetic", "kind_of_order_is_decided_in_this_method": true, "net_moment_μB_per_formula_unit": 0.0, "formation_energy_with_spin_orbit_eV_per_atom": -0.372, "band_gap_with_spin_orbit_eV": 0.0, "states_at_fermi_level_with_spin_orbit_per_eV_per_atom": 0.46, "dimensions_of_bonding": 2, "is_polar": true, "nearest_neighbours_Å": {"V–Te": 2.56, "Ir–Te": 2.65}, "neighbours": {"Ir": "6 Te at 2.65 to 2.70 Å and 2 V at 3.14 Å [IrTe₆ octahedron, angles 79 to 105°]", "V": "6 Te at 2.56 to 2.80 Å and 2 Ir at 3.14 Å [VTe₆ octahedron, angles 76 to 109°]", "Te1": "1 Ir at 2.70 Å and 2 V at 2.75 Å", "Te2": "2 Ir at 2.67 Å and 1 V at 2.80 Å", "Te3": "1 V at 2.56 Å and 2 Ir at 2.69 Å", "Te4": "1 Ir at 2.65 Å and 2 V at 2.67 Å"}, "shortest_distances_of_other_pairs_Å": {"Ir–Ir": 3.85, "V–V": 3.85}, "lowest_mixture_of_other_formulas": [{"formula": "IrTe2", "space_group": "C2/m", "share_of_atoms": 0.5, "formation_energy_eV_per_atom": -0.341, "structure_is_from": "the Materials Project"}, {"formula": "VTe2", "space_group": "Pa-3", "share_of_atoms": 0.5, "formation_energy_eV_per_atom": -0.547, "structure_is_by_analogy": true}], "energy_above_that_mixture_meV_per_atom": 64}, "notes_on_the_results": {"notes": ["Through its 6 Te, Ir shares edges with 2 Ir and 4 V. Through its 6 Te, V shares edges with 4 Ir and 2 V.", "The strongest bonds, judged by their lengths, form layers, and the shortest contact between those is Te–Te at 3.70 Å.", "Another structure of this formula, one built by analogy with a form of TaIrTe₄, in space group Pmn2_1, lies 16 meV per atom below the crystal. That structure has a formation energy of −0.395 eV per atom and 25.5 Å³ per atom, and is listed with 24 atoms in its primitive cell. On its own mesh of k-points, that structure's gap is zero in r²SCAN+rVV10 (a full calculation may find another magnetic order, and a gap that differs by about 1 eV)."]}, "run_times": {"relaxation_and_ground_state": ["The learned potential PET-OMat, first guess at the structure, which DFT may not use (6 atoms): 10 s on 4 vCPUs (AMD EPYC).", "r²SCAN+rVV10 single point, 2 runs (6 atoms): 13 s (225 k-points, light settings) and 35 s (72 k-points, spin-polarised) on 4 vCPUs (AMD EPYC).", "r²SCAN+rVV10 single point, 25 runs (spin-polarised, light settings): from 8 s (6 atoms, 225 k-points) to 69 s (24 atoms, 80 k-points) on 16 vCPUs (AMD EPYC), summing to 7.5 min.", "r²SCAN+rVV10 relaxation, 17 runs (spin-polarised): from 33 s (12 atoms, 150 k-points, 2 steps) to 3.7 min (12 atoms, 150 k-points, 14 steps) on 16 vCPUs (AMD EPYC), summing to 28 min.", "r²SCAN+rVV10 single point, 4 runs (spin-polarised, light settings): from 54 s (12 atoms, 144 k-points) to 3.5 min (24 atoms, 90 k-points) on 16 vCPUs, summing to 6.9 min.", "r²SCAN+rVV10 single point with band energies (12 atoms, 288 k-points, bands at 226 k-points, spin-polarised): 93 s on 16 vCPUs (AMD EPYC).", "r²SCAN+rVV10 single point with density of states (12 atoms, 70 k-points, 560-point k-mesh for the density of states, spin-polarised): 45 s on 16 vCPUs (AMD EPYC).", "r²SCAN+rVV10+SOC single point with density of states (12 atoms, 70 k-points, 560-point k-mesh for the density of states): 6.1 min on 16 vCPUs (AMD EPYC).", "Together these used 14 vCPU-hours."]}}